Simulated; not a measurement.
{"formula": "Fe4NiPd3", "space_group": "C2/m", "property": "band gap", "method": {"name": "HSE06, without phonons or spin–orbit coupling", "program": "dft", "known_error": "In our tests HSE06 closed several narrow gaps, of up to 0.3 eV, and an optical one of 0.75 eV. A zero can also be false where the real crystal has a lower symmetry."}, "notes": ["The remaining notes are on the crystal's structure and ground state.", "r²SCAN puts the magnetic metals Cr, Fe and Co too low in energy beside many of their compounds, so one that has been made can seem unstable, most of all where that element is among its competing phases.", "r²SCAN can give a metal moments that are too large, or that the real one lacks, and can choose the wrong order."], "structure": {"cell": {"a": 17.353, "b": 2.747, "c": 4.421, "beta": 94.98}, "sites": [["Fe", "4i", 0.2425, 0, 0.2457], ["Fe", "4i", 0.3792, 0, 0.8097], ["Ni", "2a", 0, 0, 0], ["Pd", "2d", 0, 0.5, 0.5], ["Pd", "4i", 0.1324, 0, 0.7005]], "relaxed_in": "r²SCAN", "starting_structure": "a calculated one from the Alexandria database"}, "values": {"band_gap_eV": 0.0}, "ground_state": {"method": "r²SCAN", "program": "dft", "energy_above_hull_meV_per_atom": 80, "band_gap_eV": 0.0, "magnetic_order": "ferromagnetic"}, "notes_on_the_results": {"notes": ["Neither spin has a gap at the Fermi level in HSE06."]}, "run_times": {"this_property": ["HSE06 single point with band energies (8 atoms, 196 k-points, bands at 13 k-points, spin-polarised): 68 s on 16 vCPUs (AMD EPYC).", "HSE06 single point (8 atoms, 196 k-points, spin-polarised): 50 s on 16 vCPUs (AMD EPYC).", "Together these used 31 vCPU-minutes."]}}